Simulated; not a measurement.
{"formula": "C12H20N12Na2NiO18", "space_group": "P-1", "property": "band gap under pressure", "method": {"name": "r²SCAN+rVV10, from cells of slightly less and more volume with the shape and atoms relaxed, at 0 K", "program": "dft", "known_error": "In our tests of r²SCAN on nine mostly stiff crystals without moments, the gap's dE/d ln V was on average 1.0 eV from the measured one and its dE/dP 7 meV per GPa, though a soft crystal's error per GPa can be many times that."}, "notes": ["Its molecules, chains or layers are only weakly bound to one another, so the modulus, and any slope per GPa, is rough.", "The remaining notes are on the crystal's structure and ground state.", "The gap in r²SCAN+rVV10 is typically 20 to 30% too narrow, by our tests."], "structure": {"cell": {"a": 6.524, "b": 10.262, "c": 10.309, "alpha": 61.71, "beta": 82.42, "gamma": 72.71}, "sites": [["Na", "2i", 0.2372, 0.4718, 0.5978], ["Ni", "1a", 0, 0, 0], ["C", "2i", 0.0512, 0.6715, 0.8033], ["C", "2i", 0.1061, 0.0825, 0.1978], ["C", "2i", 0.1017, 0.7121, 0.0087], ["C", "2i", 0.3221, 0.9352, 0.6095], ["C", "2i", 0.4722, 0.2684, 0.1882], ["C", "2i", 0.4846, 0.6935, 0.6043], ["O", "2i", 0.0025, 0.3264, 0.6055], ["O", "2i", 0.0847, 0.5886, 0.7438], ["O", "2i", 0.1838, 0.6596, 0.1312], ["O", "2i", 0.2173, 0.9482, 0.2624], ["O", "2i", 0.2073, 0.0695, 0.5438], ["O", "2i", 0.2716, 0.0042, 0.9207], ["O", "2i", 0.3961, 0.3272, 0.0616], ["O", "2i", 0.4211, 0.2515, 0.8221], ["O", "2i", 0.4858, 0.3891, 0.4556], ["N", "2i", 0.0147, 0.1396, 0.0642], ["N", "2i", 0.0665, 0.1782, 0.2622], ["N", "2i", 0.1296, 0.6209, 0.9406], ["N", "2i", 0.361, 0.8415, 0.5426], ["N", "2i", 0.4066, 0.878, 0.7443], ["N", "2i", 0.4309, 0.3569, 0.2607], ["H", "2i", 0.0663, 0.7003, 0.2992], ["H", "2i", 0.0643, 0.2303, 0.6003], ["H", "2i", 0.1244, 0.135, 0.3682], ["H", "2i", 0.2276, 0.5091, 0.9903], ["H", "2i", 0.314, 0.1007, 0.8869], ["H", "2i", 0.3, 0.8841, 0.4379], ["H", "2i", 0.3223, 0.9629, 0.8461], ["H", "2i", 0.3378, 0.4698, 0.2103], ["H", "2i", 0.435, 0.2695, 0.905], ["H", "2i", 0.4343, 0.8007, 0.1937]], "relaxed_in": "r²SCAN+rVV10", "starting_structure": "a measured one from the Crystallography Open Database"}, "values": {"gap_slope_with_pressure_meV_per_GPa": 59.2, "gap_slope_with_log_volume_eV": -1.65, "least_direct_gap_slope_with_log_volume_eV": -1.67, "hydrostatic_bulk_modulus_GPa": 27.8}, "ground_state": {"method": "r²SCAN+rVV10", "program": "dft", "energy_above_hull_meV_per_atom": 21, "band_gap_eV": 1.96, "magnetic_order": "none"}, "notes_on_the_results": {"notes": ["With 2% less and more volume (steps of 0.02 in ln V), and the shape and atoms relaxed, the pressure changes by +0.59 and −0.52 GPa, which is a bulk modulus of 27.8 GPa. Each 1% of volume changes a by 0.63%, b by 0.17% and c by 0.13%, and the angles too.", "The r²SCAN+rVV10 gap changes by +33 meV when squeezed and by −33 meV when stretched, so dE/d ln V is −1.65 eV and dE/dP is 59.2 meV per GPa.", "The least direct gap changes by +33 meV when squeezed and by −33 meV when stretched, so its dE/d ln V is −1.67 eV and its dE/dP is 60.1 meV per GPa.", "The remaining notes are on the crystal's structure and ground state.", "Its volume ends 7% smaller than in the measured structure from which it began. The calculation leaves out thermal and zero-point expansion."]}, "run_times": {"this_property": ["r²SCAN+rVV10 relaxation in a fixed cell, 11 runs (65 atoms, 80 k-points): from 28 s (2 steps) to 3.1 min (7 steps) on 16 vCPUs, summing to 19 min.", "r²SCAN+rVV10 single point with band energies, 3 runs (65 atoms, 24 k-points, bands at 80 k-points): 43 to 44 s each on 16 vCPUs (Intel Xeon), summing to 2.2 min.", "Together these used 5.7 vCPU-hours."]}}